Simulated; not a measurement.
{"material": "YAs on AlGaAs₂(110)", "family": "semiconductors under one contact", "design": {"semiconductor": "AlGaAs2", "face": "(110)", "contact": "YAs"}, "name": "YAs on AlGaAs₂(110)", "semiconductor": "AlGaAs2", "semiconductor_face": "(110)", "contact": "YAs", "contact_structure": "rock salt", "contact_space_group": "Fm-3m", "spin": "none, so any magnetic order is left out", "terminating_element": null, "segregated_element": null, "method": "Periodic cells of alternating semiconductor and contact, each with two interfaces and its own orientation of the contact, which takes the strain. The learned potential PET-MAD chose each cell's endings and arrangement. Our DFT code then relaxed all but the semiconductor's middle in r²SCAN (PAW, 480 eV). A barrier joins r²SCAN's Fermi level to the bulk's HSE06 band edges through the electrostatic potential in that middle, with spin–orbit coupling in the valence edge. It and the interface energy are means of the cell's two interfaces. The interface energy is against the bulk semiconductor and the strained contact, whose strain energy is the learned potential's, at the chemical potentials given, which are in the middle of any range that is left free, and against the pure element for any added atoms. That with no reservoir has each cell at the potentials that favour it least, of those that the two crystals allow with the difference between the two mixed elements held as given. A relaxation has settled once its forces are under 0.12 eV/Å and the next step promises under 0.03 eV, or once they are under 0.35 eV/Å and two steps have gained under 0.03 eV.", "check_against_measurements": {"summary": "The calculated electron barriers were compared with 84 published values, for cleanly laid metals and a few silicides on 16 semiconductors, and their difference between two semiconductors under one contact was 0.42 eV off (root mean square), or 0.38 eV without two partly finished cases. Diamond, SiC, GaN and ZnO were then set aside, as their barriers had been 0.6 to 1.2 eV off in separate checks of changing the contact, and on the other eleven it was 0.30 eV off, against 0.58 eV for predicting none, with barriers that were 0.16 eV too low on average, and nearly 0.4 eV on ZnS, ZnTe and CdTe. The difference between two contacts on one III–V crystal was worse than predicting none, and so was that between two nitrides or other such compounds on Si or Ge. On Ge, counting a later comparison, six of the seven contacts that were calculated under 0.35 eV measure 0.49 to 0.60. The ordered alloys, InAs, GaSb, AlSb, AlP, BP, BAs, BeTe, CdSe, the polar faces of CdS, compound contacts on any of these but Si and Ge, hole barriers, interface energies and the effect of changing the face are unchecked.", "properties": {"electron barrier": {"bar": "missed, with an error in a change of 0.42 eV, against a bar of 0.40 and 1.50 for predicting no change, once two partly finished cases are counted", "least_change_taken_as_resolved": "0.45 eV"}}, "failed": {"a barrier's change between two contacts on one III–V crystal": "an error in a change of 0.22 eV, against a bar of 0.40 and 0.17 for predicting no change", "a barrier's change between two nitrides or other such compounds on Si or Ge": "an error in a change of 0.36 eV, against a bar of 0.40 and 0.26 for predicting no change"}}, "notes": ["with one cell, the barrier is that of the arrangement found, and another search could give a different one", "arsenic's chemical potential is against its layers as r²SCAN relaxed them, which lie much further apart than in grey arsenic", "every interface is clean and at 0 K; the search lets the outer 3 to 4 Å of each crystal mix, which for a reactive metal can take up most or all of the contact, as that may be only 11 Å thick", "the search is short and can miss the lowest arrangement, and the barriers have no image lowering or band bending", "the k-mesh is shifted to leave out the zone's centre, so states at a band's very edge aren't sampled; a negative barrier means that the Fermi level lies in the band, and its size is rough", "VASP supplied the band edges' small steps from the k-mesh to the true extrema, and the spin–orbit shift", "the two mixed elements' chemical potentials differ as the energies of formation of AlAs and GaAs do, or as nearly as the contact allows", "AlGaAs₂ is an ordered crystal, which stands for the alloy with equal parts", "a parent compound's calculated gap is 0.2 to 0.4 eV too narrow, so this crystal's is probably narrower than the real alloy's"], "electron_barrier_eV": 1.16, "hole_barrier_eV": 0.58, "hse06_band_gap_eV": 1.74, "interface_energy_J_per_m2": 0.59, "interface_energy_with_no_reservoir_J_per_m2": 0.59, "values_are": "means over the cells", "cells_without_a_result": 0, "barrier_standard_error_eV": 0.14, "barrier_standard_error_is": "from the 0.14 eV by which such a contact's cells usually scatter", "chemical_potentials_against_the_elements_eV": {"Al": -0.79, "Ga": -0.45, "As": -0.45, "Y": -3.22}, "cells": [{"contact_face": "(110)", "contact_strains_percent": [-2.5, -2.7], "area_angstrom2": 45.5, "formula": "Al13As40Ga13Y14", "electron_barrier_eV": 1.16, "hole_barrier_eV": 0.58, "interface_energy_J_per_m2": 0.59, "k_mesh": [4, 4, 1], "largest_force_eV_per_angstrom": 0.02, "relaxation_settled": true, "thickest_mixed_layer_angstrom": 0.0, "contact_atoms": 28, "contact_atoms_over_3.6_angstrom_from_the_semiconductors": 20, "structure_from_the_learned_potential": {"lattice_angstrom": [[4.015, 5.667, 0.0], [-4.015, 5.667, 0.0], [-0.016, -5.629, 41.079]], "species": ["As", "As", "Y", "Y", "As", "As", "Y", "Y", "As", "As", "Ga", "Al", "As", "As", "Ga", "Ga", "Al", "Al", "As", "As", "Ga", "As", "Ga", "As", "Al", "Al", "As", "As", "Ga", "As", "Ga", "As", "Al", "Al", "As", "As", "Ga", "As", "Ga", "As", "Al", "Al", "As", "As", "Ga", "As", "Ga", "As", "As", "As", "Al", "Al", "Ga", "Ga", "As", "As", "Al", "Al", "As", "As", "Y", "Y", "As", "As", "Y", "Y", "As", "As", "Y", "Y", "As", "As", "Y", "Y", "As", "As", "Y", "Y", "As", "As"], "cartesian_positions_angstrom": [[0.009, 4.851, -16.364], [0.002, 10.517, -16.364], [0.002, 2.024, -16.34], [0.01, 7.691, -16.339], [-2.001, 7.647, -14.324], [2.013, 7.648, -14.305], [-2.005, 4.862, -14.322], [2.01, 4.849, -14.29], [0.018, 9.977, -12.102], [-0.007, 4.309, -12.102], [-2.0, 8.438, -12.003], [2.014, 8.444, -12.0], [2.012, 7.052, -10.009], [-2.003, 7.053, -10.011], [0.004, 11.304, -10.066], [0.004, 5.637, -10.067], [2.009, 8.502, -8.022], [-2.006, 8.51, -8.024], [-0.002, 4.245, -8.034], [0.005, 9.911, -8.034], [4.015, 5.667, -6.022], [-2.007, 7.089, -6.022], [0.0, 5.667, -6.022], [2.007, 7.089, -6.022], [2.007, 2.833, -4.015], [2.007, 8.5, -4.015], [0.0, 9.911, -4.015], [0.0, 4.245, -4.015], [4.015, 5.667, -2.007], [-2.007, 7.089, -2.007], [0.0, 5.667, -2.007], [2.007, 7.089, -2.007], [-2.007, 8.5, 0.0], [2.007, 8.5, 0.0], [0.0, 9.911, 0.0], [0.0, 4.245, 0.0], [4.015, 5.667, 2.007], [-2.007, 7.089, 2.007], [0.0, 5.667, 2.007], [2.007, 7.089, 2.007], [-2.007, 8.5, 4.015], [2.007, 8.5, 4.015], [0.0, 9.911, 4.015], [0.0, 4.245, 4.015], [4.015, 5.667, 6.022], [-2.007, 7.089, 6.022], [0.0, 5.667, 6.022], [2.007, 7.089, 6.022], [-0.003, 9.91, 8.033], [-0.003, 4.243, 8.033], [-2.011, 8.505, 8.023], [2.004, 8.505, 8.023], [-0.005, 5.639, 10.062], [-0.005, 11.305, 10.062], [-2.012, 7.057, 10.015], [2.003, 7.057, 10.015], [2.0, 8.456, 12.006], [-2.015, 8.456, 12.006], [-0.006, 4.312, 12.105], [-0.006, 9.979, 12.105], [-2.017, 4.896, 14.315], [1.997, 4.896, 14.315], [1.998, 7.683, 14.319], [-2.016, 7.683, 14.319], [-0.008, 7.721, 16.345], [-0.008, 2.054, 16.345], [-0.009, 4.88, 16.369], [-0.009, 10.547, 16.369], [1.999, 4.882, 18.459], [-2.016, 4.882, 18.459], [1.998, 7.717, 18.454], [-2.016, 7.717, 18.454], [-0.009, 2.051, 20.542], [-0.008, 7.718, 20.542], [-0.008, 4.886, 20.543], [-0.01, 10.552, 20.543], [1.998, 4.887, 22.627], [-2.017, 4.886, 22.626], [1.998, 7.721, 22.631], [-2.017, 7.721, 22.629]]}, "structure_relaxed_in_r2scan": {"lattice_angstrom": [[4.015, 5.667, 0.0], [-4.015, 5.667, 0.0], [-0.014, -5.633, 41.076]], "species": ["As", "As", "Y", "Y", "As", "As", "Y", "Y", "As", "As", "Ga", "Al", "As", "As", "Ga", "Ga", "Al", "Al", "As", "As", "Ga", "As", "Ga", "As", "Al", "Al", "As", "As", "Ga", "As", "Ga", "As", "Al", "Al", "As", "As", "Ga", "As", "Ga", "As", "Al", "Al", "As", "As", "Ga", "As", "Ga", "As", "As", "As", "Al", "Al", "Ga", "Ga", "As", "As", "Al", "Al", "As", "As", "Y", "Y", "As", "As", "Y", "Y", "As", "As", "Y", "Y", "As", "As", "Y", "Y", "As", "As", "Y", "Y", "As", "As"], "cartesian_positions_angstrom": [[0.01, 4.85, -16.362], [0.001, 10.516, -16.362], [0.001, 2.022, -16.34], [0.009, 7.689, -16.34], [-2.003, 7.64, -14.292], [2.012, 7.641, -14.28], [-2.003, 4.862, -14.333], [2.012, 4.853, -14.3], [0.016, 9.975, -12.092], [-0.006, 4.308, -12.092], [-2.002, 8.446, -11.981], [2.012, 8.444, -11.985], [2.011, 7.055, -9.999], [-2.004, 7.058, -10.0], [0.002, 11.308, -10.058], [0.005, 5.642, -10.058], [2.01, 8.503, -8.023], [-2.005, 8.512, -8.021], [-0.0, 4.251, -8.031], [0.005, 9.917, -8.03], [4.015, 5.667, -6.022], [-2.007, 7.089, -6.022], [0.0, 5.667, -6.022], [2.007, 7.089, -6.022], [2.007, 2.833, -4.015], [2.007, 8.5, -4.015], [0.0, 9.911, -4.015], [0.0, 4.245, -4.015], [4.015, 5.667, -2.007], [-2.007, 7.089, -2.007], [0.0, 5.667, -2.007], [2.007, 7.089, -2.007], [-2.007, 8.5, 0.0], [2.007, 8.5, 0.0], [0.0, 9.911, 0.0], [0.0, 4.245, 0.0], [4.015, 5.667, 2.007], [-2.007, 7.089, 2.007], [0.0, 5.667, 2.007], [2.007, 7.089, 2.007], [-2.007, 8.5, 4.015], [2.007, 8.5, 4.015], [0.0, 9.911, 4.015], [0.0, 4.245, 4.015], [4.015, 5.667, 6.022], [-2.007, 7.089, 6.022], [0.0, 5.667, 6.022], [2.007, 7.089, 6.022], [-0.002, 9.919, 8.03], [-0.002, 4.252, 8.03], [-2.01, 8.508, 8.023], [2.005, 8.508, 8.023], [-0.005, 5.646, 10.056], [-0.005, 11.313, 10.056], [-2.012, 7.063, 10.004], [2.003, 7.063, 10.004], [2.001, 8.456, 11.992], [-2.013, 8.456, 11.992], [-0.006, 4.31, 12.094], [-0.006, 9.977, 12.094], [-2.016, 4.902, 14.324], [1.999, 4.902, 14.324], [1.998, 7.68, 14.297], [-2.016, 7.68, 14.297], [-0.008, 7.724, 16.35], [-0.008, 2.057, 16.35], [-0.008, 4.884, 16.366], [-0.008, 10.551, 16.366], [1.999, 4.882, 18.463], [-2.016, 4.882, 18.463], [1.998, 7.714, 18.45], [-2.016, 7.714, 18.45], [-0.009, 2.049, 20.543], [-0.008, 7.716, 20.543], [-0.008, 4.882, 20.541], [-0.009, 10.548, 20.541], [1.998, 4.882, 22.622], [-2.017, 4.882, 22.621], [1.998, 7.715, 22.638], [-2.017, 7.714, 22.634]]}}], "run_times": ["structure search with the learned potential PET-MAD, 3 runs (80 to 132 atoms): 327 to 541 s each on 16 vCPUs (AMD EPYC).", "r²SCAN relaxation in our DFT code (80 atoms): 71 s on 16 vCPUs (AMD EPYC).", "r²SCAN single point in our DFT code (80 atoms): 155 s on 16 vCPUs (AMD EPYC)."]}